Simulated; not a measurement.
{"formula": "HfMnRhPt", "space_group": "I-4m2", "property": "Bader charges", "method": {"name": "r²SCAN, with Bader's analysis of the density", "program": "our DFT code", "known_error": "In our tests on over 100 crystals, our DFT code's and VASP's mean charges of an element differed by 0.01 e in the median, and by about 0.3 e at most, in perchlorates, where our DFT code's match a calculation with all the electrons."}, "notes": ["A Bader charge is not an oxidation state: in a salt it's usually smaller, and in an alloy it also counts how the atoms share the space.", "Our own script averages the atoms' charges, and gives any maximum of the density on a bond between two like atoms of a non-metal or metalloid to those atoms.", "Electrons between the atoms, as in an electride, count as an atom's unless the density has a maximum there.", "The values leave out spin–orbit coupling.", "The remaining notes are on the crystal's structure and ground state.", "r²SCAN can give a metal moments that are too large, or that the real one lacks, and can choose the wrong order."], "structure": {"cell": {"a": 4.633, "c": 6.03}, "sites": [["Hf", "2a", 0, 0, 0], ["Mn", "2b", 0, 0, 0.5], ["Rh", "2c", 0, 0.5, 0.25], ["Pt", "2d", 0, 0.5, 0.75]], "relaxed_in": "r²SCAN", "starting_structure": "a calculated one from the Alexandria database"}, "values": {"mean_charges_e": {"Hf": 1.82, "Mn": 0.82, "Rh": -1.05, "Pt": -1.59}, "mean_basin_volumes_Å3": {"Hf": 12.3, "Mn": 11.3, "Rh": 19.1, "Pt": 22.1}}, "ground_state": {"method": "r²SCAN", "program": "our DFT code", "energy_above_hull_meV_per_atom": 52, "magnetic_order": "ferromagnetic"}, "notes_on_the_results": {"notes": ["The remaining notes are on the crystal's structure and ground state.", "The crystal's relaxation began in space group F-43m with 4 atoms in the primitive cell, and didn't keep that symmetry."]}, "run_times": {"this_property": ["Our DFT code, r²SCAN single point with Bader charges (8 atoms, 648 k-points, spin-polarised): 3.9 min on 4 vCPUs (Intel Xeon)."]}}